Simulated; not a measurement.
{"formula": "AgGaO2", "space_group": "R-3m", "property": "relaxed structure and ground state", "method": {"name": "BLYP", "program": "dft", "in_general": "The crystal is relaxed with density functional theory in a plane-wave PAW code, using BLYP, a GGA functional, with spin. DFT starts from a learned potential's guess (PET-MAD or PET-OMat) where that lies near the starting structure, and from the starting structure too where the guess goes far. A few collinear magnetic orders are tried wherever a moment survives, and the relaxation keeps the starting symmetry unless such an order lowers it. All this is at 0 K, for perfectly ordered crystals, without zero-point energy, spin–orbit coupling, a Hubbard U or long-range dispersion forces."}, "structure": {"cell": {"a": 3.078, "c": 18.975}, "sites": [["Ag", "3a", 0, 0, 0], ["Ga", "3b", 0, 0, 0.5], ["O", "6c", 0, 0, 0.1132]], "relaxed_in": "BLYP", "starting_structure": "a calculated one from the Open Quantum Materials Database", "before_relaxation": {"space_group": "R-3m", "cell": {"a": 2.991, "c": 18.741}, "sites": [["Ag", "3a", 0, 0, 0], ["Ga", "3b", 0, 0, 0.5], ["O", "6c", 0, 0, 0.1125]]}}, "values": {"volume_Å3_per_atom": 12.97, "density_g_per_cm3": 6.71, "formation_energy_eV_per_atom": -1.247, "band_gap_eV": 0.52, "least_direct_gap_eV": 1.55, "magnetic_order": "none"}, "notes_on_the_results": {"notes": ["Relaxed AgGaO₂: space group R-3m, 4 atoms in the primitive cell, 12.97 Å³ per atom, 6.71 g/cm³", "Neighbours: Ag has 2 O at 2.15 Å (180° apart) and 6 Ag at 3.08 Å. Ga has 6 O at 2.05 Å [GaO₆ octahedron, angles 82 to 98°]. O has 3 Ga at 2.05 Å and 1 Ag at 2.15 Å. The shortest Ga–Ga distance is 3.08 Å and Ag–Ga 3.63 Å.", "Formation energy: −1.247 eV per atom, from fcc Ag (space group Fm-3m), α-Ga (space group Cmce) and O₂ molecules.", "Magnetism: no moments. No lower state came from starting with parallel or opposed spins.", "Band gap (BLYP): 0.52 eV, indirect, from the zone-boundary point k = (0, 0.5, 1) to Γ. The least direct gap is 1.55 eV, at Γ. Here k is in the reciprocal axes of the conventional cell."]}, "run_times": {"this_calculation": ["BLYP single point, 5 runs: from 5 s (4 atoms, 256 k-points, light settings) to 8 s (8 atoms, 128 k-points, spin-polarised, light settings) on 4 vCPUs (Intel Xeon), summing to 32 s.", "BLYP relaxation (4 atoms, 400 k-points, 6 steps): 7 s on 4 vCPUs (Intel Xeon).", "BLYP single point with band energies, 2 runs (4 atoms, 400 k-points): 5 s (bands at 14 k-points) and 8 s (bands at 268 k-points) on 4 vCPUs (Intel Xeon).", "Together these used 3.5 vCPU-minutes."]}}